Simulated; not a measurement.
{"formula": "Na2DyWO4(PO4)", "space_group": "Ibca", "property": "effective masses", "method": {"name": "r²SCAN without spin–orbit coupling or phonons, as the bare bands' conductivity masses, averaged over each edge's carriers at 300 K", "program": "Our DFT code and BoltzTraP2 26.3.1"}, "notes": ["A carrier's mass is the harmonic mean over directions.", "The distance to the next band is the least at one k-point, among the states within 0.1 eV of the edge.", "Spin–orbit coupling on its heavy atoms can change the masses markedly.", "Real 4f levels, which are left out, can lie within the gap, and then take the place of a band edge.", "Coordinates of k are in the reciprocal axes of the conventional cell.", "The remaining notes are on the crystal's structure and ground state.", "Dy is calculated as trivalent, with its 4f electrons held in the core, so their moment and levels are left out. Its PAW file is pslibrary's, regenerated with an added f projector that was set by agreement with VASP.", "The gap in r²SCAN is usually too narrow, but the 4f levels that are left out, above all Pr's and Tb's, can really lie inside a wide gap, and make the real one narrower still.", "The ground state's values with spin–orbit coupling are our DFT code's without it, plus the changes that VASP finds in r²SCAN, since our DFT code can't add it with our PAW files that hold 4f electrons in the core."], "caution": "Some of these results are doubtful; see the notes after them.", "structure": {"cell": {"a": 6.885, "b": 12.09, "c": 17.962}, "sites": [["Na", "16f", 0.0068, 0.0512, 0.1544], ["Dy", "8d", 0.25, 0.3212, 0], ["W", "8e", 0, 0.25, 0.3215], ["P", "8d", 0.25, 0.0684, 0], ["O", "16f", 0.0393, 0.1295, 0.7677], ["O", "16f", 0.0749, 0.1476, 0.0071], ["O", "16f", 0.21, 0.227, 0.3784], ["O", "16f", 0.2393, 0.0074, 0.5684]], "relaxed_in": "r²SCAN", "starting_structure": "a calculated one from the Materials Project"}, "values": {"electron_mass_mₑ": 3.6, "electron_masses_by_direction_mₑ": {"along a": 1.8, "along b": 4.9, "along c": 13}, "electron_density_of_states_mass_mₑ": 4.1, "effective_density_of_conduction_states_at_300_K_per_cm3": 2.1e+20, "conduction_bottom_at": "Γ", "distance_to_the_next_conduction_band_eV": 0.0, "hole_mass_mₑ": 12, "hole_masses_by_direction_mₑ": {"along b": 9.6, "along a": 10, "along c": 21}, "hole_density_of_states_mass_mₑ": 13, "effective_density_of_valence_states_at_300_K_per_cm3": 1.1e+21, "valence_top_at": "zone-boundary point k = (0, 0, 1)", "distance_to_the_next_valence_band_eV": 0.0}, "ground_state": {"method": "r²SCAN", "program": "our DFT code", "energy_above_hull_meV_per_atom": 24, "magnetic_order_without_4f_moments": "none"}, "notes_on_the_results": {"on_the_method": {"known_error": "We have no test on bands as narrow as its electrons' and holes', whose masses depend strongly on the functional, and whose real carriers often hop as small polarons."}}, "run_times": {"this_property": ["Our DFT code, r²SCAN single point with band energies, 5 runs (52 atoms, 16 k-points): from 16 s (bands at 17 k-points) to 3.2 min (bands at 320 k-points) on 16 vCPUs (AMD EPYC), summing to 7.9 min.", "BoltzTraP2, band interpolation and Boltzmann transport (52 atoms, 25 bands, 217 irreducible k-points): 6 s on 4 vCPUs (AMD EPYC).", "Together these used 2.1 vCPU-hours."]}}